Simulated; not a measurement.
{"material": "amorphous Lu₂O₃", "nominal_atomic_percent": {"Lu": 40.0, "O": 60.0}, "how_its_cells_were_made": "The learned potential PET-MAD-S 1.6 cooled 6 melts of about 100 atoms (starting temperature 4000 to 4300 K) at 89 to 95 K/ps, with its pressure corrected to DFT's, to 45% of their starting temperature, and then to 300 K in a few ps. VASP, in r²SCAN+rVV10 without spin, then relaxed each glass's atoms and volume at 0 K. Springs kept the hot anions from pairing. So fast a quench leaves more disorder than a real glass has, and the composition may really crystallise or unmix.", "cell": "Number 2 of 6. One cell's values scatter about the glass's.", "atoms_in_the_cell": {"Lu": 40, "O": 60}, "structure": {"method": "A learned potential's quench, last relaxed in r²SCAN+rVV10 by our DFT code.", "cubic_cell_side_angstrom": 11.293, "positions_angstrom": {"Lu": [[8.91, 8.13, 4.58], [1.12, 2.97, 8.56], [6.84, 5.16, 8.17], [6.64, 5.13, 4.57], [0.38, 8.19, 10.58], [0.15, 9.58, 3.05], [1.91, 6.8, 7.93], [9.34, 3.33, 5.0], [5.07, 11.04, 0.54], [3.26, 10.36, 9.23], [2.52, 9.42, 6.14], [4.02, 5.16, 2.17], [4.15, 4.1, 6.61], [9.61, 2.55, 10.89], [8.04, 2.39, 7.81], [9.94, 5.76, 2.41], [1.05, 0.01, 0.37], [7.26, 10.93, 9.13], [3.3, 8.27, 1.14], [0.85, 4.9, 0.03], [8.79, 0.52, 2.76], [10.12, 5.57, 7.61], [5.61, 8.05, 6.97], [8.95, 5.65, 10.67], [10.52, 0.23, 5.7], [9.21, 8.41, 8.08], [3.66, 7.03, 4.49], [3.89, 5.47, 10.13], [2.29, 1.33, 5.85], [3.16, 2.44, 0.57], [5.7, 2.0, 3.69], [6.05, 8.09, 10.35], [10.78, 11.25, 8.89], [6.01, 9.53, 3.79], [1.29, 5.0, 5.09], [6.88, 6.77, 1.91], [6.66, 3.36, 0.83], [0.55, 2.83, 2.8], [8.71, 9.28, 0.67], [4.95, 1.28, 7.52]], "O": [[8.24, 6.14, 3.71], [10.66, 6.57, 0.39], [7.35, 3.05, 4.56], [3.31, 5.3, 8.08], [4.67, 4.07, 0.24], [10.66, 3.84, 1.2], [4.57, 9.65, 2.15], [3.39, 11.09, 7.13], [6.78, 0.18, 3.5], [2.74, 6.91, 2.68], [1.21, 10.68, 4.91], [6.96, 8.91, 8.48], [2.97, 2.56, 7.54], [5.77, 4.07, 2.79], [5.09, 1.7, 1.5], [0.75, 4.74, 7.11], [2.26, 3.7, 10.24], [8.23, 1.88, 1.14], [2.12, 6.72, 10.56], [1.91, 7.23, 5.81], [3.29, 8.48, 7.95], [11.21, 7.29, 8.66], [10.53, 7.73, 3.09], [4.26, 9.2, 10.7], [0.67, 1.03, 7.38], [1.43, 2.91, 4.76], [4.35, 8.92, 5.27], [7.82, 7.44, 0.06], [2.15, 4.12, 1.73], [7.8, 3.79, 9.99], [10.64, 4.31, 9.65], [9.7, 7.23, 6.34], [7.62, 8.71, 2.57], [8.48, 6.42, 8.78], [6.94, 0.69, 7.31], [0.16, 1.52, 10.31], [4.41, 1.95, 5.37], [6.99, 10.17, 11.2], [3.46, 4.93, 4.7], [5.46, 6.65, 3.48], [10.25, 10.68, 1.52], [10.82, 4.65, 3.97], [1.32, 9.24, 1.14], [8.03, 5.05, 1.24], [5.87, 3.29, 7.71], [4.93, 6.75, 0.68], [5.24, 0.25, 9.44], [5.52, 6.51, 9.11], [1.65, 1.36, 1.83], [9.78, 9.38, 10.05], [5.71, 5.92, 6.39], [9.82, 10.26, 7.27], [9.6, 1.97, 6.52], [10.16, 1.71, 3.8], [3.07, 0.44, 11.02], [7.02, 8.58, 5.51], [1.16, 10.09, 9.7], [8.46, 4.43, 6.79], [8.88, 1.1, 9.37], [9.69, 10.2, 4.2]]}}, "density": {"method": "The volume that VASP's r²SCAN+rVV10 gave after the learned potential's quench.", "known_error": "It was 4% from the measured density (root mean square) in 45 oxide glasses and dense films.", "g_per_cm3": 9.18}, "thermal_conductivity": {"method": "Calculated by the harmonic theory of Allen and Feldman, in r²SCAN+rVV10 without spin, by our plane-wave PAW DFT code. That relaxed the cell's atoms again at its volume, to 0.003 eV/Å, and found its force constants by perturbation theory, at 500 eV and Γ. They were interpolated to 4×4×4 wavevectors, with the long-ranged forces of the Born charges. A mode's diffusivity sums its couplings to the others by the heat flux, and we gave that sum's delta function a Gaussian's standard deviation of 0.96 meV, which is four spacings of the lower half of the modes. The modes have Bose–Einstein statistics, and the structure is frozen at every temperature. Anharmonicity, the long free paths of sound waves, any electrons' heat and a film's interfaces are left out.", "known_error": "It usually reads low, and it failed its check on films. For about 55 bulk oxide glasses at room temperature, it gave a median 0.8 of the measured value, and 0.65 to 1.1 for eight in ten. About a quarter of those were measured as diffusivities, which we multiplied by our own heat capacities. For 19 oxide and nitride films the median was 0.8 too, but that range was 0.5 to 1.6, and it predicted the changes between one laboratory's films no better than assuming none. In–Zn and In–Ga–Zn oxides read 0.45 to 0.75, and no oxide of Hf or Zr could be checked. Other temperatures are nearly unchecked, and the cold values can be much lower still, as Si₃N₄'s was at 100 K.", "at_300_k_w_per_m_k": 0.701, "along_x_y_and_z_at_300_k_w_per_m_k": [0.684, 0.741, 0.677], "by_temperature_w_per_m_k": {"100 K": 0.397, "150 K": 0.517, "200 K": 0.602, "250 K": 0.661, "300 K": 0.701, "400 K": 0.748, "500 K": 0.774, "600 K": 0.789}}, "dielectric_response": {"method": "Perturbation theory in r²SCAN+rVV10 by our DFT code, on a shifted 2×2×2 mesh, with the ions' part from the harmonic modes at Γ. One soft mode can dominate that part in a cell.", "known_error": "These weren't themselves checked against measurements. In 356 oxide cells both constants were a median 2% above those of a method in VASP, whose static constant erred by about 25% against measured oxides. That one was 1.6 to 1.8 times too high for five of nine films with much La or Zr, and only 0.4 to 0.6 of the four highest measured constants, those of Nb₂O₅, SrTa₂O₆, LaLuO₃ and a bismuth borate.", "electronic_dielectric_constant": 3.89, "static_dielectric_constant": 14.1, "mean_born_charges_e": {"Lu": 3.55, "O": -2.37}}, "run_times": ["r²SCAN+rVV10 relaxation, perturbation theory with a field and Allen–Feldman sums in our DFT code (100 atoms): 1,403 s on 16 vCPUs (AMD EPYC)."]}